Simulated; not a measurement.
{"series": "A free film of polar orthorhombic (Pca2₁) Hf0.5Zr0.5O2 with (010) faces, 6 layers of cations thick, at its crystal's own lattice, with n × (O replaced by 2 F) on each face of the cell", "what_changes": "the number n", "about": "These values are gathered from the members' own records, and the series may have further members that aren't given here. A pair of members is compared in the methods that have both. The methods disagree on it if two put it in opposite orders, each by more than any stated margin, and it's otherwise too close to tell if one is within that margin. Signs are counted likewise. A percentage is null where the mean size is within the margin. Agreement between methods doesn't show that they're right.", "quantities": [{"quantity": "the mean surface energy of its two faces, against free HF and H2O at 0 K, in J/m²", "methods_and_checks": ["Single points, in VASP unless another code is named, on r²SCAN+rVV10 structures that the learned potential PET-MAD searched, at 0 K with static nuclei. One-shot HSE06 is HSE06's energy and levels on r²SCAN+rVV10's orbitals, without self-consistency. It hasn't been checked against measurements. A search with twice the effort, from another seed, found a lower form, by over 0.02 J/m², in 3 of 34 films with an ending or moved ions that keep their phase. The largest gain was 0.09 J/m², or 8% of their mean surface energy. The records give the forms so found, but a film with no such start may have missed as much."], "members": [{"member": "n = 1", "note": "The bare film that its change counts from is only metastable, 0.40 J/m² over one that has left the phase, in r²SCAN+rVV10.", "r²SCAN+rVV10": 0.552, "r²SCAN": 0.351, "PBEsol": 0.37, "LDA": 0.447, "one-shot HSE06": 0.345, "HSE06": 0.341}, {"member": "n = 2", "note": "It lies on another cut of the crystal than the one that breaks the fewest bonds, on which it ended higher or left its phase. Like films may lie on either cut, and a difference between them can be mainly due to that. The bare film that its change counts from lies on another cut of the crystal, so that change includes rearranging the film from one cut to the other. The bare film that its change counts from is only metastable, 0.40 J/m² over one that has left the phase, in r²SCAN+rVV10.", "r²SCAN+rVV10": -1.316, "r²SCAN": -1.463, "PBEsol": -1.211, "LDA": -1.365, "one-shot HSE06": -1.314, "HSE06": -1.317}], "agreement": {"margin": 0.02, "all methods": {"on_each_member's_sign": {"agree": 2, "disagree": 0}, "on_each_pair's_order": {"agree": 1, "disagree": 0}}, "r²SCAN against r²SCAN+rVV10": {"on_each_member's_sign": {"agree": 2, "disagree": 0}, "on_each_pair's_order": {"agree": 1, "disagree": 0}, "mean_difference": -0.174, "mean_absolute_difference_as_percent_of_the_mean_size": 18.6, "mean_absolute_difference_in_changes_between_members_as_percent_of_their_mean_size": 2.9}, "PBEsol against r²SCAN+rVV10": {"on_each_member's_sign": {"agree": 2, "disagree": 0}, "on_each_pair's_order": {"agree": 1, "disagree": 0}, "mean_difference": -0.0385, "mean_absolute_difference_as_percent_of_the_mean_size": 15.4, "mean_absolute_difference_in_changes_between_members_as_percent_of_their_mean_size": 15.4}, "LDA against r²SCAN+rVV10": {"on_each_member's_sign": {"agree": 2, "disagree": 0}, "on_each_pair's_order": {"agree": 1, "disagree": 0}, "mean_difference": -0.077, "mean_absolute_difference_as_percent_of_the_mean_size": 8.2, "mean_absolute_difference_in_changes_between_members_as_percent_of_their_mean_size": 3.0}, "one-shot HSE06 against r²SCAN+rVV10": {"on_each_member's_sign": {"agree": 2, "disagree": 0}, "on_each_pair's_order": {"agree": 1, "disagree": 0}, "mean_difference": -0.103, "mean_absolute_difference_as_percent_of_the_mean_size": 11.2, "mean_absolute_difference_in_changes_between_members_as_percent_of_their_mean_size": 11.2}, "HSE06 against r²SCAN+rVV10": {"on_each_member's_sign": {"agree": 2, "disagree": 0}, "on_each_pair's_order": {"agree": 1, "disagree": 0}, "mean_difference": -0.106, "mean_absolute_difference_as_percent_of_the_mean_size": 11.3, "mean_absolute_difference_in_changes_between_members_as_percent_of_their_mean_size": 11.2}}}, {"quantity": "the film's energy over the compound's usual crystal, against free HF and H2O at 0 K, in meV per cation", "methods_and_checks": ["Single points, in VASP unless another code is named, on r²SCAN+rVV10 structures that the learned potential PET-MAD searched, at 0 K with static nuclei. One-shot HSE06 is HSE06's energy and levels on r²SCAN+rVV10's orbitals, without self-consistency. It hasn't been checked against measurements. A search with twice the effort, from another seed, found a lower form, by over 0.02 J/m², in 3 of 34 films with an ending or moved ions that keep their phase. The largest gain was 0.09 J/m², or 8% of their mean surface energy. The records give the forms so found, but a film with no such start may have missed as much."], "members": [{"member": "n = 1", "note": "The bare film that its change counts from is only metastable, 0.40 J/m² over one that has left the phase, in r²SCAN+rVV10.", "r²SCAN+rVV10": 191.1, "r²SCAN": 151.6, "PBEsol": 157.5, "LDA": 167.0, "one-shot HSE06": 161.5, "HSE06": 160.7}, {"member": "n = 2", "note": "It lies on another cut of the crystal than the one that breaks the fewest bonds, on which it ended higher or left its phase. Like films may lie on either cut, and a difference between them can be mainly due to that. The bare film that its change counts from lies on another cut of the crystal, so that change includes rearranging the film from one cut to the other. The bare film that its change counts from is only metastable, 0.40 J/m² over one that has left the phase, in r²SCAN+rVV10.", "r²SCAN+rVV10": -325.0, "r²SCAN": -349.6, "PBEsol": -279.3, "LDA": -334.0, "one-shot HSE06": -296.9, "HSE06": -297.5}], "agreement": {"margin": 3.0, "all methods": {"on_each_member's_sign": {"agree": 2, "disagree": 0}, "on_each_pair's_order": {"agree": 1, "disagree": 0}}, "r²SCAN against r²SCAN+rVV10": {"on_each_member's_sign": {"agree": 2, "disagree": 0}, "on_each_pair's_order": {"agree": 1, "disagree": 0}, "mean_difference": -32.1, "mean_absolute_difference_as_percent_of_the_mean_size": 12.4, "mean_absolute_difference_in_changes_between_members_as_percent_of_their_mean_size": 2.9}, "PBEsol against r²SCAN+rVV10": {"on_each_member's_sign": {"agree": 2, "disagree": 0}, "on_each_pair's_order": {"agree": 1, "disagree": 0}, "mean_difference": 6.05, "mean_absolute_difference_as_percent_of_the_mean_size": 15.4, "mean_absolute_difference_in_changes_between_members_as_percent_of_their_mean_size": 15.4}, "LDA against r²SCAN+rVV10": {"on_each_member's_sign": {"agree": 2, "disagree": 0}, "on_each_pair's_order": {"agree": 1, "disagree": 0}, "mean_difference": -16.5, "mean_absolute_difference_as_percent_of_the_mean_size": 6.4, "mean_absolute_difference_in_changes_between_members_as_percent_of_their_mean_size": 2.9}, "one-shot HSE06 against r²SCAN+rVV10": {"on_each_member's_sign": {"agree": 2, "disagree": 0}, "on_each_pair's_order": {"agree": 1, "disagree": 0}, "mean_difference": -0.75, "mean_absolute_difference_as_percent_of_the_mean_size": 11.2, "mean_absolute_difference_in_changes_between_members_as_percent_of_their_mean_size": 11.2}, "HSE06 against r²SCAN+rVV10": {"on_each_member's_sign": {"agree": 2, "disagree": 0}, "on_each_pair's_order": {"agree": 1, "disagree": 0}, "mean_difference": -1.45, "mean_absolute_difference_as_percent_of_the_mean_size": 11.2, "mean_absolute_difference_in_changes_between_members_as_percent_of_their_mean_size": 11.2}}}, {"quantity": "the film's gap, in eV", "methods_and_checks": ["Single points, in VASP unless another code is named, on r²SCAN+rVV10 structures that the learned potential PET-MAD searched, at 0 K with static nuclei. One-shot HSE06 is HSE06's energy and levels on r²SCAN+rVV10's orbitals, without self-consistency. The crystals' ionisation energies in HSE06, one-shot or self-consistent, against 9 from photoemission on oxides and GaN: 7% off on average (our mark is 10%), and 3 are too large in size; the changes between them are 71% off (mark 50%), and 24 of 27 go the right way. This missed our marks. A search with twice the effort, from another seed, found a lower form, by over 0.02 J/m², in 3 of 34 films with an ending or moved ions that keep their phase. The largest gain was 0.09 J/m², or 8% of their mean surface energy. The records give the forms so found, but a film with no such start may have missed as much. One-shot gaps are wider than self-consistent ones by 10% in TiO2, 32% in CeO2, and within 5% of them in our other compounds that had both."], "members": [{"member": "n = 1", "note": "The bare film that its change counts from is only metastable, 0.40 J/m² over one that has left the phase, in r²SCAN+rVV10.", "r²SCAN+rVV10": 4.61, "one-shot HSE06": 5.85, "HSE06": 5.75}, {"member": "n = 2", "note": "It lies on another cut of the crystal than the one that breaks the fewest bonds, on which it ended higher or left its phase. Like films may lie on either cut, and a difference between them can be mainly due to that. The bare film that its change counts from lies on another cut of the crystal, so that change includes rearranging the film from one cut to the other. The bare film that its change counts from is only metastable, 0.40 J/m² over one that has left the phase, in r²SCAN+rVV10.", "r²SCAN+rVV10": 4.62, "one-shot HSE06": 5.86, "HSE06": 5.77}], "agreement": {"margin": 0.05, "all methods": {"on_each_member's_sign": {"agree": 2, "disagree": 0}, "on_each_pair's_order": {"agree": 0, "disagree": 0, "too_close_to_tell": 1}}, "one-shot HSE06 against r²SCAN+rVV10": {"on_each_member's_sign": {"agree": 2, "disagree": 0}, "on_each_pair's_order": {"agree": 0, "disagree": 0, "too_close_to_tell": 1}, "mean_difference": 1.24, "mean_absolute_difference_as_percent_of_the_mean_size": 26.9, "mean_absolute_difference_in_changes_between_members_as_percent_of_their_mean_size": null}, "HSE06 against r²SCAN+rVV10": {"on_each_member's_sign": {"agree": 2, "disagree": 0}, "on_each_pair's_order": {"agree": 0, "disagree": 0, "too_close_to_tell": 1}, "mean_difference": 1.14, "mean_absolute_difference_as_percent_of_the_mean_size": 24.8, "mean_absolute_difference_in_changes_between_members_as_percent_of_their_mean_size": null}}}, {"quantity": "the crystal's ionisation energy through the film's faces, as their mean, in eV", "methods_and_checks": ["Single points, in VASP unless another code is named, on r²SCAN+rVV10 structures that the learned potential PET-MAD searched, at 0 K with static nuclei. One-shot HSE06 is HSE06's energy and levels on r²SCAN+rVV10's orbitals, without self-consistency. The crystals' ionisation energies in HSE06, one-shot or self-consistent, against 9 from photoemission on oxides and GaN: 7% off on average (our mark is 10%), and 3 are too large in size; the changes between them are 71% off (mark 50%), and 24 of 27 go the right way. This missed our marks. A search with twice the effort, from another seed, found a lower form, by over 0.02 J/m², in 3 of 34 films with an ending or moved ions that keep their phase. The largest gain was 0.09 J/m², or 8% of their mean surface energy. The records give the forms so found, but a film with no such start may have missed as much. One-shot gaps are wider than self-consistent ones by 10% in TiO2, 32% in CeO2, and within 5% of them in our other compounds that had both."], "members": [{"member": "n = 1", "note": "The bare film that its change counts from is only metastable, 0.40 J/m² over one that has left the phase, in r²SCAN+rVV10.", "r²SCAN+rVV10": 8.91, "one-shot HSE06": 9.67, "HSE06": 9.74}, {"member": "n = 2", "note": "It lies on another cut of the crystal than the one that breaks the fewest bonds, on which it ended higher or left its phase. Like films may lie on either cut, and a difference between them can be mainly due to that. The bare film that its change counts from lies on another cut of the crystal, so that change includes rearranging the film from one cut to the other. The bare film that its change counts from is only metastable, 0.40 J/m² over one that has left the phase, in r²SCAN+rVV10.", "r²SCAN+rVV10": 8.07, "one-shot HSE06": 8.82, "HSE06": 8.87}], "agreement": {"margin": 0.05, "all methods": {"on_each_member's_sign": {"agree": 2, "disagree": 0}, "on_each_pair's_order": {"agree": 1, "disagree": 0}}, "one-shot HSE06 against r²SCAN+rVV10": {"on_each_member's_sign": {"agree": 2, "disagree": 0}, "on_each_pair's_order": {"agree": 1, "disagree": 0}, "mean_difference": 0.755, "mean_absolute_difference_as_percent_of_the_mean_size": 8.9, "mean_absolute_difference_in_changes_between_members_as_percent_of_their_mean_size": 1.2}, "HSE06 against r²SCAN+rVV10": {"on_each_member's_sign": {"agree": 2, "disagree": 0}, "on_each_pair's_order": {"agree": 1, "disagree": 0}, "mean_difference": 0.815, "mean_absolute_difference_as_percent_of_the_mean_size": 9.6, "mean_absolute_difference_in_changes_between_members_as_percent_of_their_mean_size": 3.6}}}, {"quantity": "the energy of the change from the bare film, against free HF and H2O at 0 K, in eV for each (O replaced by 2 F)", "methods_and_checks": ["Single points, in VASP unless another code is named, on r²SCAN+rVV10 structures that the learned potential PET-MAD searched, at 0 K with static nuclei. One-shot HSE06 is HSE06's energy and levels on r²SCAN+rVV10's orbitals, without self-consistency. It hasn't been checked against measurements. A search with twice the effort, from another seed, found a lower form, by over 0.02 J/m², in 3 of 34 films with an ending or moved ions that keep their phase. The largest gain was 0.09 J/m², or 8% of their mean surface energy. The records give the forms so found, but a film with no such start may have missed as much."], "members": [{"member": "n = 1", "note": "The bare film that its change counts from is only metastable, 0.40 J/m² over one that has left the phase, in r²SCAN+rVV10.", "r²SCAN+rVV10": -2.735, "r²SCAN": -2.67, "PBEsol": -2.379, "LDA": -2.614, "one-shot HSE06": -2.466, "HSE06": -2.466}, {"member": "n = 2", "note": "It lies on another cut of the crystal than the one that breaks the fewest bonds, on which it ended higher or left its phase. Like films may lie on either cut, and a difference between them can be mainly due to that. The bare film that its change counts from lies on another cut of the crystal, so that change includes rearranging the film from one cut to the other. The bare film that its change counts from is only metastable, 0.40 J/m² over one that has left the phase, in r²SCAN+rVV10.", "r²SCAN+rVV10": -2.916, "r²SCAN": -2.839, "PBEsol": -2.5, "LDA": -2.81, "one-shot HSE06": -2.608, "HSE06": -2.608}], "agreement": {"margin": 0.03, "all methods": {"on_each_member's_sign": {"agree": 2, "disagree": 0}, "on_each_pair's_order": {"agree": 1, "disagree": 0}}, "r²SCAN against r²SCAN+rVV10": {"on_each_member's_sign": {"agree": 2, "disagree": 0}, "on_each_pair's_order": {"agree": 1, "disagree": 0}, "mean_difference": 0.071, "mean_absolute_difference_as_percent_of_the_mean_size": 2.5, "mean_absolute_difference_in_changes_between_members_as_percent_of_their_mean_size": 6.6}, "PBEsol against r²SCAN+rVV10": {"on_each_member's_sign": {"agree": 2, "disagree": 0}, "on_each_pair's_order": {"agree": 1, "disagree": 0}, "mean_difference": 0.386, "mean_absolute_difference_as_percent_of_the_mean_size": 13.7, "mean_absolute_difference_in_changes_between_members_as_percent_of_their_mean_size": 33.1}, "LDA against r²SCAN+rVV10": {"on_each_member's_sign": {"agree": 2, "disagree": 0}, "on_each_pair's_order": {"agree": 1, "disagree": 0}, "mean_difference": 0.113, "mean_absolute_difference_as_percent_of_the_mean_size": 4.0, "mean_absolute_difference_in_changes_between_members_as_percent_of_their_mean_size": 8.3}, "one-shot HSE06 against r²SCAN+rVV10": {"on_each_member's_sign": {"agree": 2, "disagree": 0}, "on_each_pair's_order": {"agree": 1, "disagree": 0}, "mean_difference": 0.288, "mean_absolute_difference_as_percent_of_the_mean_size": 10.2, "mean_absolute_difference_in_changes_between_members_as_percent_of_their_mean_size": 21.5}, "HSE06 against r²SCAN+rVV10": {"on_each_member's_sign": {"agree": 2, "disagree": 0}, "on_each_pair's_order": {"agree": 1, "disagree": 0}, "mean_difference": 0.288, "mean_absolute_difference_as_percent_of_the_mean_size": 10.2, "mean_absolute_difference_in_changes_between_members_as_percent_of_their_mean_size": 21.5}}}, {"quantity": "the mean surface stress, in N/m", "methods_and_checks": ["Single points, in VASP unless another code is named, on r²SCAN+rVV10 structures that the learned potential PET-MAD searched, at 0 K with static nuclei. One-shot HSE06 is HSE06's energy and levels on r²SCAN+rVV10's orbitals, without self-consistency. It hasn't been checked against measurements. A search with twice the effort, from another seed, found a lower form, by over 0.02 J/m², in 3 of 34 films with an ending or moved ions that keep their phase. The largest gain was 0.09 J/m², or 8% of their mean surface energy. The records give the forms so found, but a film with no such start may have missed as much."], "members": [{"member": "n = 1", "note": "The bare film that its change counts from is only metastable, 0.40 J/m² over one that has left the phase, in r²SCAN+rVV10.", "r²SCAN+rVV10": -0.13}, {"member": "n = 2", "note": "It lies on another cut of the crystal than the one that breaks the fewest bonds, on which it ended higher or left its phase. Like films may lie on either cut, and a difference between them can be mainly due to that. The bare film that its change counts from lies on another cut of the crystal, so that change includes rearranging the film from one cut to the other. The bare film that its change counts from is only metastable, 0.40 J/m² over one that has left the phase, in r²SCAN+rVV10.", "r²SCAN+rVV10": 0.66}]}, {"quantity": "the polar shift in the film's middle, as a percentage of the crystal's", "methods_and_checks": ["Single points, in VASP unless another code is named, on r²SCAN+rVV10 structures that the learned potential PET-MAD searched, at 0 K with static nuclei. One-shot HSE06 is HSE06's energy and levels on r²SCAN+rVV10's orbitals, without self-consistency. It hasn't been checked against measurements. A search with twice the effort, from another seed, found a lower form, by over 0.02 J/m², in 3 of 34 films with an ending or moved ions that keep their phase. The largest gain was 0.09 J/m², or 8% of their mean surface energy. The records give the forms so found, but a film with no such start may have missed as much."], "members": [{"member": "n = 1", "note": "The bare film that its change counts from is only metastable, 0.40 J/m² over one that has left the phase, in r²SCAN+rVV10.", "r²SCAN+rVV10": 104.0}, {"member": "n = 2", "note": "It lies on another cut of the crystal than the one that breaks the fewest bonds, on which it ended higher or left its phase. Like films may lie on either cut, and a difference between them can be mainly due to that. The bare film that its change counts from lies on another cut of the crystal, so that change includes rearranging the film from one cut to the other. The bare film that its change counts from is only metastable, 0.40 J/m² over one that has left the phase, in r²SCAN+rVV10.", "r²SCAN+rVV10": 97.0}]}]}